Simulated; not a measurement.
{"formula": "Sn5Se6", "space_group": "C2/m", "property": "phonon spectrum", "method": {"name": "harmonic phonons by finite displacements in r²SCAN+rVV10", "program": "The DFT code for the forces and phonopy 4.13 for the interpolation, with our own scripts for the force constants and sums", "known_error": "In our tests on crystals that r²SCAN makes metals without moments, the entropy at 298 K was typically 2% from the measured one and at worst 13% too low (13 crystals), the highest optical frequency at Γ, without any longitudinal shift, typically 4% and at worst 14% (14), and the zone's boundary wasn't tested."}, "notes": ["The force constants are from frozen waves at 6 distinct wavevectors, on a superlattice that is at least 14 Å across.", "The electrons are smeared by 0.15 eV, which weakens any anomaly that comes from the Fermi surface.", "The sums over the modes are given whether or not the crystal survives to each temperature, and leave out anharmonicity, thermal expansion and the electrons' part.", "The k-points can move a metal's low modes far: in our tests a denser mesh raised one by half in one metal, and made a large imaginary one real in another.", "An instability that the Fermi surface causes between the calculated wavevectors could be missed, as could a weak one to a uniform strain.", "The Debye temperature is that of a Debye spectrum with the same mean frequency, and can lie far from the usual one, which rests on the sound waves.", "The dispersion's lines are in the reciprocal axes of the conventional cell, and run from Γ up to the wave that doubles the primitive cell. A point with * is interpolated, which is least sure for the lowest branches, and can make a real mode imaginary.", "Wavevectors q are in the reciprocal axes of the conventional cell. After ≡ comes the shortest equivalent one.", "The values leave out spin–orbit coupling."], "structure": {"cell": {"a": 7.126, "b": 12.371, "c": 7.151, "beta": 109.31}, "sites": [["Sn", "2a", 0, 0, 0], ["Sn", "4g", 0, 0.3317, 0], ["Sn", "4h", 0, 0.1635, 0.5], ["Se", "4i", 0.2434, 0, 0.7406], ["Se", "8j", 0.2459, 0.1698, 0.2474]], "relaxed_in": "r²SCAN+rVV10", "starting_structure": "a calculated one from the Alexandria database"}, "values": {"has_imaginary_modes": false, "highest_frequency_cm-1": 163, "optical_frequencies_at_gamma_cm-1": [59, 63, 65, 65, 68, 68, 71, 74, 76, 79, 83, 84, 87, 88, 92, 105, 107, 111, 112, 117, 120, 122, 124, 130, 132, 135, 136, 136, 140, 162], "frequencies_at_zone_boundary_cm-1": {"q = (1/2, 1/2, 0)": [32, 45, 50, 58, 58, 63, 64, 67, 68, 70, 72, 73, 80, 82, 89, 89, 97, 100, 105, 107, 114, 115, 119, 120, 126, 128, 130, 132, 134, 134, 138, 139, 145], "q = (1, 0, 0) ≡ (0, 1, 0)": [34, 46, 49, 53, 55, 63, 65, 68, 70, 72, 76, 76, 81, 82, 91, 93, 93, 93, 96, 104, 109, 116, 119, 124, 128, 130, 130, 133, 134, 137, 138, 148, 162], "q = (1/2, 1/2, 1/2)": [42, 48, 49, 49, 53, 57, 57, 62, 68, 70, 79, 84, 86, 87, 90, 91, 96, 97, 97, 100, 107, 115, 117, 118, 126, 132, 134, 136, 137, 137, 141, 144, 161], "q = (0, 0, 1/2)": [45, 45, 55, 58, 59, 65, 67, 68, 70, 71, 73, 75, 82, 85, 85, 89, 91, 94, 109, 112, 113, 116, 118, 125, 126, 127, 127, 130, 136, 136, 137, 140, 156], "q = (1, 0, 1/2) ≡ (0, 1, 1/2)": [45, 50, 50, 52, 54, 61, 62, 63, 64, 70, 73, 80, 81, 83, 84, 91, 102, 104, 105, 113, 113, 117, 119, 119, 124, 124, 127, 127, 134, 137, 138, 139, 142]}, "dispersion_cm-1": {"(ζ, 0, 0)": {"ζ = 0": [0, 0, 0, 59, 63, 65, 65, 68, 68, 71, 74, 76, 79, 83, 84, 87, 88, 92, 105, 107, 111, 112, 117, 120, 122, 124, 130, 132, 135, 136, 136, 140, 162], "ζ = 1/2*": [42, 46, 47, 52, 59, 61, 65, 65, 66, 70, 71, 79, 80, 83, 85, 94, 97, 98, 101, 109, 111, 117, 117, 121, 127, 128, 131, 132, 133, 135, 138, 141, 143], "ζ = 1": [34, 46, 49, 53, 55, 63, 65, 68, 70, 72, 76, 76, 81, 82, 91, 93, 93, 93, 96, 104, 109, 116, 119, 124, 128, 130, 130, 133, 134, 137, 138, 148, 162]}, "(0, ζ, 0)": {"ζ = 0": [0, 0, 0, 59, 63, 65, 65, 68, 68, 71, 74, 76, 79, 83, 84, 87, 88, 92, 105, 107, 111, 112, 117, 120, 122, 124, 130, 132, 135, 136, 136, 140, 162], "ζ = 1/2*": [16, 32, 45, 55, 58, 61, 65, 67, 69, 72, 74, 77, 78, 86, 91, 92, 94, 98, 100, 102, 103, 107, 110, 121, 125, 132, 132, 134, 135, 137, 147, 147, 155], "ζ = 1": [34, 46, 49, 53, 55, 63, 65, 68, 70, 72, 76, 76, 81, 82, 91, 93, 93, 93, 96, 104, 109, 116, 119, 124, 128, 130, 130, 133, 134, 137, 138, 148, 162]}, "(0, 0, ζ)": {"ζ = 0": [0, 0, 0, 59, 63, 65, 65, 68, 68, 71, 74, 76, 79, 83, 84, 87, 88, 92, 105, 107, 111, 112, 117, 120, 122, 124, 130, 132, 135, 136, 136, 140, 162], "ζ = 1/4*": [29, 29, 35, 62, 63, 65, 66, 67, 70, 74, 75, 81, 82, 84, 88, 94, 96, 96, 96, 102, 110, 112, 114, 118, 122, 126, 129, 132, 135, 136, 139, 140, 162], "ζ = 1/2": [45, 45, 55, 58, 59, 65, 67, 68, 70, 71, 73, 75, 82, 85, 85, 89, 91, 94, 109, 112, 113, 116, 118, 125, 126, 127, 127, 130, 136, 136, 137, 140, 156]}}, "density_of_states": {"bin_width_cm-1": 10, "percent_of_modes": [0, 0, 1, 2, 4, 8, 11, 9, 9, 10, 9, 8, 9, 12, 5, 2, 0]}, "mean_frequency_cm-1": 95, "mean_frequency_by_element_cm-1": {"Sn": 86, "Se": 103}, "debye_temperature_of_the_mean_frequency_K": 183, "widest_gap_cm-1": 0, "zero_point_energy_meV_per_atom": 17.7, "vibrational_free_energy_meV_per_atom": {"50 K": 16, "100 K": 8, "200 K": -22, "298 K": -65, "600 K": -240, "1000 K": -532}, "vibrational_entropy_J_per_K_mol_atoms": {"50 K": 8.5, "100 K": 20.9, "200 K": 36.7, "298 K": 46.4, "600 K": 63.6, "1000 K": 76.3}, "isochoric_heat_capacity_J_per_K_mol_atoms": {"50 K": 14.0, "100 K": 21.1, "200 K": 23.9, "298 K": 24.5, "600 K": 24.8, "1000 K": 24.9}, "isochoric_specific_heat_at_298_K_J_per_g_K": 0.252, "mean_on_site_force_constant_N_per_m": {"Sn": 60, "Se": 54}, "rms_displacement_along_one_axis_at_298_K_Å": {"Sn": 0.132, "Se": 0.132}, "rms_displacement_along_one_axis_at_0_K_Å": {"Sn": 0.045, "Se": 0.049}, "rms_displacement_by_axis_at_298_K_Å": {"Sn": {"a": 0.132, "b": 0.128, "c": 0.139}, "Se": {"a": 0.133, "b": 0.129, "c": 0.137}}}, "ground_state": {"method": "r²SCAN+rVV10", "program": "dft", "energy_above_hull_meV_per_atom": 46, "magnetic_order": "none"}, "notes_on_the_results": {"notes": ["The zone's boundary is listed only where a wave doubles the cell. The softest mode there has 52% of its kinetic energy on Se and 48% on Sn. Se moves furthest.", "The spectrum has no gap wider than 6 cm⁻¹."]}, "run_times": {"this_property": ["r²SCAN+rVV10 single point, 90 runs: from 15 s (11 atoms, 6×6×6 k-mesh) to 1.8 min (22 atoms, 108 k-points) on 16 vCPUs (AMD EPYC), summing to 92 min.", "phonopy, phonon spectrum and thermal properties from given force constants (11 atoms): 2 s on 4 vCPUs (AMD EPYC).", "phonopy, phonon density of states from given force constants (11 atoms): 1 s on 4 vCPUs (AMD EPYC).", "phonopy, phonon dispersion from given force constants (11 atoms): 1 s on 4 vCPUs (AMD EPYC).", "Together these used 24 vCPU-hours."]}}